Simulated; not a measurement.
{"formula": "PbZrO4", "space_group": "I4_1md", "property": "Seebeck coefficient against doping and temperature", "of": {"carriers": "holes"}, "method": {"name": "Boltzmann equation at a constant relaxation time, on r²SCAN's bands with spin–orbit coupling", "program": "The DFT code and BoltzTraP2 26.3.1", "known_error": "In our only tests with gaps over 1 eV in r²SCAN, on three oxides and TiCoSb, whose gaps reach 2.2 eV, it fell short of all 14 measured coefficients, typically by a third."}, "notes": ["BoltzTraP2 interpolated the bands from 68 k-points that symmetry leaves distinct, and misses further points near the edges by about 1 meV.", "Each mass is that of one parabolic band with as many holes and the same conductivity or Seebeck coefficient.", "The values without an axis are for grains of all orientations side by side.", "While one sign of carrier conducts, the coefficient depends on how the relaxation time changes with energy, and not on its length. The second set of values has scattering in proportion to the density of states, which in doped crystals missed measurements by more, nearly always falling short, and sometimes had the wrong sign.", "Doping only moves the Fermi level in the static crystal's bands, which is crude at 10²¹ per cm³. Phonon drag and polarons are left out, and whether the crystal can be so doped or so heated isn't calculated.", "The remaining notes are on the crystal's structure and ground state.", "The gap in r²SCAN is typically 20 to 30% too narrow, by our tests."], "caution": "Some of these results are doubtful; see the notes after them.", "values": {"net_doping_per_cm3": [1e+18, 1e+19, 1e+20, 1e+21], "seebeck_coefficient_microvolt_per_K": {"300 K": [577, 380, 191, 59], "600 K": [670, 472, 278, 112], "900 K": [727, 533, 337, 161]}, "seebeck_coefficient_with_scattering_by_density_of_states_microvolt_per_K": {"300 K": [523, 327, 146, 27], "600 K": [612, 414, 220, 55], "900 K": [590, 464, 269, 87]}, "seebeck_coefficient_by_axis_microvolt_per_K": {"a": {"300 K": [577, 380, 192, 61], "600 K": [672, 474, 280, 115], "900 K": [729, 535, 339, 162]}, "c": {"300 K": [576, 379, 190, 55], "600 K": [666, 468, 273, 105], "900 K": [721, 529, 333, 157]}}, "conductivity_over_relaxation_time_1e18_per_ohm_m_s": {"300 K": [0.014, 0.14, 1.4, 12], "600 K": [0.013, 0.13, 1.3, 11], "900 K": [0.011, 0.11, 1.1, 9.3]}, "conductivity_over_relaxation_time_by_axis_1e18_per_ohm_m_s": {"a": {"300 K": [0.014, 0.14, 1.4, 12], "600 K": [0.013, 0.13, 1.3, 11], "900 K": [0.011, 0.11, 1.1, 9.7]}, "c": {"300 K": [0.014, 0.14, 1.3, 11], "600 K": [0.012, 0.12, 1.2, 10], "900 K": [0.01, 0.1, 1.0, 8.5]}}, "undoped_seebeck_coefficient_microvolt_per_K": {"900 K": -604}, "undoped_seebeck_coefficient_with_scattering_by_density_of_states_microvolt_per_K": {"900 K": -760}, "undoped_seebeck_coefficient_by_axis_microvolt_per_K": {"a": {"900 K": -577}, "c": {"900 K": -646}}, "undoped_conductivity_over_relaxation_time_1e18_per_ohm_m_s": {"900 K": 0.0017}, "undoped_conductivity_over_relaxation_time_by_axis_1e18_per_ohm_m_s": {"a": {"900 K": 0.0016}, "c": {"900 K": 0.0019}}, "undoped_carriers_of_each_sign_per_cm3": {"900 K": 1.8e+16}, "fermi_level_below_the_valence_band_top_eV": {"300 K": [-0.11, -0.05, 0.02, 0.17], "600 K": [-0.28, -0.16, -0.03, 0.15], "900 K": [-0.47, -0.29, -0.11, 0.11]}, "conductivity_mass_in_electron_masses": {"300 K": [2.0, 2.0, 2.0, 2.4], "600 K": [2.2, 2.2, 2.2, 2.6], "900 K": [2.6, 2.6, 2.6, 3.0]}, "seebeck_mass_in_electron_masses": {"300 K": [1.9, 1.9, 1.9, 2.0], "600 K": [2.0, 2.0, 2.0, 2.1], "900 K": [2.1, 2.1, 2.1, 2.3]}, "highest_power_factor_over_relaxation_time_1e10_W_per_m_K2_s": {"300 K": 5.5, "600 K": 14, "900 K": 24}, "doping_at_that_power_factor_per_cm3": {"300 K": 2e+20, "600 K": 6e+20, "900 K": 1e+21}, "seebeck_coefficient_at_that_power_factor_microvolt_per_K": {"300 K": 137, "600 K": 145, "900 K": 161}, "gap_of_these_bands_eV": 1.34}, "structure": {"cell": {"a": 6.94, "c": 6.709}, "sites": [["Pb", "4a", 0, 0, 0], ["Zr", "4a", 0, 0, 0.4937], ["O", "8b", 0, 0.3033, 0.5061], ["O", "8b", 0, 0.3074, 0.9905]], "relaxed_in": "r²SCAN", "starting_structure": "a calculated one from the Alexandria database"}, "ground_state": {"method": "r²SCAN", "program": "dft", "energy_above_hull_meV_per_atom": 67, "magnetic_order": "none"}, "notes_on_the_results": {"notes": ["The bands have a gap of 1.34 eV, against a gap of 1.31 eV without spin–orbit coupling.", "Within 0.3 eV of their top, the valence bands have maxima at Γ (one valley).", "At 900 K and light doping, the undoped crystal's own electrons and holes shrink the second set's values, which then hang on the gap.", "The undoped values hang on the gap, and the coefficient above all on the assumption that electrons and holes have the same relaxation time. At 900 K they hold only for a perfect crystal, since a real one's defects can outnumber so few carriers. At 300 and 600 K the gap is too wide for the sums to give them.", "The highest power factor is sought among the dopings of 10¹⁷ to 10²¹ per cm³ that give the coefficient the carriers' own sign, and leave the Fermi level within 0.5 eV of the gap. At 900 K it is still rising at one of those limits.", "The remaining notes are on the crystal's structure and ground state.", "Another structure of this formula, one built by analogy with a form of ZrGeO₄, in space group I4_1/a, lies 20 meV per atom below the crystal."]}, "run_times": {"this_property": ["r²SCAN+SOC single point with band energies, 3 runs (12 atoms, 4×4×4 k-mesh): from 9 s (bands at 16 k-points) to 16 s (bands at 40 k-points) on 16 vCPUs (AMD EPYC), summing to 40 s.", "BoltzTraP2, band interpolation and Boltzmann transport (12 atoms, 24 bands, 68 irreducible k-points): 12 s on 4 vCPUs (AMD EPYC).", "BoltzTraP2, band interpolation and search for valleys (12 atoms, 24 bands, 68 irreducible k-points): 3 s on 4 vCPUs (AMD EPYC).", "Together these used 12 vCPU-minutes."]}}